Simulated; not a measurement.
{"formula": "Y4AuCSb", "space_group": "Cmcm", "property": "Mössbauer parameters", "of": {"nucleus": "121Sb"}, "method": {"name": "r²SCAN", "program": "dft", "known_error": "In our tests its isomer shifts missed 16 measured ones by 0.5 mm/s on average, and its quadrupole couplings missed 83 measured ones of various elements, three of them Sb's, by 10% in the median."}, "notes": ["The parameters are for atoms at rest. Velocities are for the γ ray of 37.13 keV. The coupling is eQVzz, for the ground level's tabulated quadrupole moment Q of −543 mb (Stone, IAEA, INDC(NDS)-0833, 2021).", "The isomer shift is against InSb, from the density at the nucleus by a straight line that is fitted to the measured shifts of 16 sites. In our tests that line put InSb itself at +0.47 mm/s, and not at zero. How well it ranks similar crystals hasn't been tested.", "Spin–orbit coupling is left out, which can move the gradients at and beside Au and Sb. In our tests it moved some heavy elements' by next to nothing, and Bi's in Bi₂Se₃ by over half."], "structure": {"cell": {"a": 6.823, "b": 15.056, "c": 6.78}, "sites": [["Y", "4c", 0, 0.0745, 0.25], ["Y", "4c", 0, 0.4105, 0.25], ["Y", "8d", 0.25, 0.25, 0], ["Au", "4c", 0, 0.8822, 0.25], ["C", "4c", 0, 0.2501, 0.25], ["Sb", "4c", 0, 0.6126, 0.25]], "relaxed_in": "r²SCAN", "starting_structure": "a calculated one from the Alexandria database"}, "values": {"sites": {"Sb": {"isomer_shift_mm_per_s": 1.66, "quadrupole_coupling_mm_per_s": 4.19, "Vzz_1e21_V_per_m2": -9.55, "asymmetry": 0.0, "Vzz_axis": "along b (towards a neighbouring Y)"}}}, "ground_state": {"method": "r²SCAN", "program": "dft", "energy_above_hull_meV_per_atom": 40, "magnetic_order": "none"}, "notes_on_the_results": {"notes": ["By Löwdin's projections, Sb's valence shell holds 1.51 s and 4.02 p electrons, of which the p orbital along the axis of Vzz holds 1.37 electrons, and the two across it 1.32 each on average. These counts move charge from anions to cations, so they compare only between sites with like neighbours, and to about 0.03 electron. In our tests an imbalance of under 0.2 electron followed the gradient poorly. In a few test crystals an s electron was worth about −19 mm/s of shift, and a p electron +1."]}, "run_times": {"this_property": ["r²SCAN single point with electric field gradients, 2 runs (14 atoms): 16 s (256 k-points) and 24 s (640 k-points) on 16 vCPUs (AMD EPYC).", "r²SCAN single point (14 atoms, 256 k-points): 17 s on 16 vCPUs (AMD EPYC).", "Together these used 15 vCPU-minutes."]}}